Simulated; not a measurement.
{"formula": "MgMnP4O12", "space_group": "C2/c", "property": "phonon spectrum", "method": {"name": "harmonic phonons by finite displacements in r²SCAN+U", "program": "The DFT code for the forces and phonopy 4.13 for the interpolation, with our own scripts for the force constants and sums", "known_error": "In our tests of r²SCAN on magnetic insulators, mostly with a U, the highest optical frequency at Γ, without any longitudinal shift, was typically 1% from the measured one and at worst 35% (17 crystals), and the entropy, which lacks the spins' part, up to 22% too low (4)."}, "notes": ["The force constants are from frozen waves at 6 distinct wavevectors, on a superlattice that is at least 14 Å across.", "The LO–TO splitting is from Born charges and ε∞ found by perturbation theory with PBEsol+U, on the crystal as relaxed in PBEsol+U, with a U of 3.9 eV on Mn, so the longitudinal modes and the highest frequency are less sure than the rest.", "The optical frequencies at Γ are without the shift of the longitudinal modes.", "The sums over the modes are given whether or not the crystal survives to each temperature, and leave out anharmonicity, thermal expansion and the spins' part.", "An instability between the calculated wavevectors could be missed, as could a weak one to a uniform strain.", "The Debye temperature is that of a Debye spectrum with the same mean frequency, and can lie far from the usual one, which rests on the sound waves.", "The dispersion's lines are in the reciprocal axes of the conventional cell, and run from Γ up to the wave that doubles the primitive cell. A point with * is interpolated, which is least sure for the lowest branches, and can make a real mode imaginary. At ζ = 0 the longitudinal modes have their shift for that direction. Only the lowest and the highest modes are listed, and … stands for the rest.", "Wavevectors q are in the reciprocal axes of the conventional cell.", "The remaining notes are on the crystal's structure and ground state.", "In our tests on oxides of divalent Mn or Ni, the gap in r²SCAN with a U was mostly too narrow, by up to 1.8 eV.", "r²SCAN+U can choose the wrong magnetic order, or give one to a crystal that really has none."], "values": {"has_imaginary_modes": false, "highest_frequency_cm-1": 1377, "optical_frequencies_at_gamma_cm-1": [74, 84, 87, 90, 94, 100, 119, 127, 135, 136, 143, 160, 166, 168, 171, 183, 189, 191, 193, 195, 198, 208, 212, 223, 228, 235, 239, 242, 245, 273, 275, 287, 289, 291, 294, 301, 311, 318, 323, 325, 329, 336, 337, 339, 352, 368, 375, 378, 389, 397, 402, 409, 410, 437, 445, 448, 449, 455, 463, 490, 497, 497, 507, 519, 537, 542, 561, 561, 568, 572, 579, 582, 589, 653, 669, 693, 694, 729, 732, 780, 806, 912, 912, 1002, 1014, 1020, 1033, 1048, 1058, 1069, 1080, 1095, 1105, 1116, 1117, 1141, 1159, 1267, 1274, 1278, 1293, 1298, 1321, 1330, 1336], "highest_longitudinal_frequency_at_gamma_cm-1": 1367, "frequencies_at_zone_boundary_cm-1": {"q = (1, 0, 0)": [58, 82, 85, 95, 97, 99, 100, 102, 106, 110, 132, 134, 135, 149, 159, 164, 166, 168, 174, 190, 191, 191, 193, 198, 201, 202, 218, 232, 233, 235, 254, 261, 270, 274, 274, 280, 282, 289, 296, 316, 317, 328, 333, 335, 339, 340, 349, 356, 368, 377, 390, 396, 397, 400, 401, 406, 440, 442, 443, 451, 454, 454, 486, 490, 504, 512, 526, 543, 550, 556, 559, 563, 578, 579, 582, 591, 658, 674, 689, 700, 733, 752, 775, 798, 912, 912, 993, 1016, 1038, 1042, 1064, 1070, 1077, 1110, 1113, 1114, 1117, 1123, 1127, 1154, 1263, 1272, 1281, 1291, 1302, 1304, 1327, 1377], "q = (0, 0, 1/2)": [60, 60, 72, 72, 79, 79, 97, 97, 109, 109, 122, 122, 144, 144, 153, 153, 168, 168, 177, 177, 195, 195, 201, 201, 211, 211, 224, 224, 236, 236, 252, 252, 272, 272, 288, 288, 292, 292, 307, 307, 322, 322, 327, 327, 343, 343, 349, 349, 365, 365, 393, 393, 402, 402, 407, 407, 440, 440, 447, 447, 460, 460, 501, 501, 516, 516, 517, 517, 563, 563, 567, 567, 577, 577, 584, 584, 662, 662, 699, 699, 730, 730, 794, 794, 912, 912, 1019, 1019, 1033, 1033, 1059, 1059, 1076, 1076, 1102, 1102, 1117, 1117, 1151, 1151, 1270, 1270, 1293, 1293, 1319, 1319, 1346, 1346], "q = (1/2, 1/2, 1/2)": [61, 75, 76, 84, 87, 88, 90, 98, 109, 114, 117, 137, 141, 148, 156, 156, 166, 177, 180, 185, 185, 194, 195, 202, 207, 208, 220, 221, 224, 242, 244, 256, 262, 270, 283, 288, 296, 297, 299, 300, 320, 330, 334, 334, 341, 343, 344, 358, 373, 381, 388, 390, 393, 396, 401, 403, 437, 437, 451, 451, 454, 458, 501, 504, 509, 509, 518, 528, 557, 563, 568, 569, 577, 582, 586, 587, 658, 658, 694, 695, 729, 743, 789, 796, 912, 912, 1007, 1014, 1038, 1043, 1060, 1071, 1079, 1083, 1102, 1102, 1120, 1125, 1141, 1152, 1276, 1278, 1282, 1300, 1302, 1308, 1330, 1367], "q = (1/2, 1/2, 0)": [71, 74, 78, 89, 92, 94, 96, 98, 104, 115, 128, 131, 133, 134, 152, 156, 159, 166, 178, 182, 191, 193, 199, 204, 209, 213, 218, 225, 228, 240, 256, 257, 266, 269, 277, 280, 286, 292, 298, 304, 318, 330, 331, 334, 342, 343, 348, 364, 373, 377, 387, 397, 398, 399, 402, 416, 434, 443, 444, 450, 452, 462, 492, 499, 508, 514, 519, 520, 560, 567, 569, 572, 575, 584, 584, 585, 653, 663, 690, 696, 728, 745, 791, 799, 912, 912, 1000, 1006, 1037, 1051, 1066, 1072, 1074, 1083, 1102, 1108, 1120, 1136, 1142, 1153, 1271, 1273, 1283, 1292, 1310, 1311, 1322, 1366], "q = (1, 0, 1/2)": [73, 73, 77, 77, 95, 95, 112, 112, 120, 120, 140, 140, 143, 143, 146, 146, 164, 164, 177, 177, 184, 184, 196, 196, 212, 212, 221, 221, 236, 236, 259, 259, 268, 268, 283, 283, 289, 289, 300, 300, 327, 327, 332, 332, 342, 342, 346, 346, 372, 372, 389, 389, 401, 401, 403, 403, 439, 439, 452, 452, 452, 452, 500, 500, 517, 517, 523, 523, 552, 552, 558, 558, 580, 580, 587, 587, 662, 662, 696, 696, 739, 739, 790, 790, 912, 912, 1017, 1017, 1026, 1026, 1074, 1074, 1088, 1088, 1109, 1109, 1118, 1118, 1140, 1140, 1269, 1269, 1285, 1285, 1311, 1311, 1350, 1350]}, "dispersion_cm-1": {"(ζ, 0, 0)": {"ζ = 0": [0, 0, 0, 74, 84, 87, 91, 94, 100, 119, 127, 135, 136, 146, 160, 166, 168, "…", 1293, 1301, 1321, 1330, 1336], "ζ = 1/2*": [43, 54, 75, 80, 83, 92, 94, 101, 106, 108, 116, 132, 141, 149, 159, "…", 1297, 1302, 1305, 1324, 1365], "ζ = 1": [58, 82, 85, 95, 97, 99, 101, 102, 106, 110, 132, 134, 135, 149, 159, "…", 1291, 1302, 1304, 1327, 1377]}, "(0, ζ, 0)": {"ζ = 0": [0, 0, 0, 74, 85, 87, 90, 94, 100, 119, 127, 135, 139, 143, 160, 166, 168, "…", 1293, 1298, 1321, 1330, 1367], "ζ = 1/2*": [69, 75, 80, 87, 92, 95, 100, 106, 106, 120, 126, 126, 138, 144, 145, "…", 1291, 1292, 1321, 1322, 1370], "ζ = 1": [58, 82, 85, 95, 97, 99, 101, 102, 106, 110, 132, 134, 135, 149, 159, "…", 1291, 1302, 1304, 1327, 1377]}, "(0, 0, ζ)": {"ζ = 0": [0, 0, 0, 74, 84, 87, 90, 94, 100, 119, 127, 135, 136, 146, 160, 166, 168, "…", 1293, 1321, 1330, 1336, 1345], "ζ = 1/4*": [32, 43, 52, 76, 77, 89, 89, 98, 100, 111, 126, 133, 140, 142, 159, "…", 1294, 1320, 1324, 1342, 1346], "ζ = 1/2": [60, 60, 72, 72, 79, 79, 97, 97, 109, 109, 122, 122, 144, 144, 153, 153, 168, 168, 177, 177, 195, 195, 201, 201, 211, 211, 224, 224, 236, 236, "…", 1151, 1151, 1270, 1270, 1293, 1293, 1319, 1319, 1346, 1346]}}, "density_of_states": {"bin_width_cm-1": 100, "percent_of_modes": [7, 15, 14, 14, 9, 12, 4, 4, 0, 2, 7, 6, 4, 3]}, "mean_frequency_cm-1": 525, "mean_frequency_by_element_cm-1": {"Mg": 304, "Mn": 200, "P": 643, "O": 531}, "debye_temperature_of_the_mean_frequency_K": 1007, "widest_gap_cm-1": 105, "branch_groups": [{"branches": 56, "range_cm-1": [0, 418], "kinetic_energy_percent": {"O": 66, "P": 14, "Mn": 10}}, {"branches": 6, "range_cm-1": [434, 463], "kinetic_energy_percent": {"O": 67, "P": 29}}, {"branches": 14, "range_cm-1": [486, 591], "kinetic_energy_percent": {"O": 74, "P": 23}}, {"branches": 2, "range_cm-1": [652, 674], "kinetic_energy_percent": {"O": 50, "P": 49}}, {"branches": 2, "range_cm-1": [689, 702], "kinetic_energy_percent": {"P": 64, "O": 36}}, {"branches": 2, "range_cm-1": [727, 752], "kinetic_energy_percent": {"P": 51, "O": 49}}, {"branches": 2, "range_cm-1": [775, 806], "kinetic_energy_percent": {"P": 71, "O": 29}}, {"branches": 2, "range_cm-1": [911, 913], "kinetic_energy_percent": {"O": 88, "P": 12}}, {"branches": 14, "range_cm-1": [993, 1159], "kinetic_energy_percent": {"O": 77, "P": 23}}, {"branches": 8, "range_cm-1": [1263, 1377], "kinetic_energy_percent": {"O": 59, "P": 41}}], "zero_point_energy_meV_per_atom": 97.6, "vibrational_free_energy_meV_per_atom": {"50 K": 97, "100 K": 96, "200 K": 89, "298 K": 76, "600 K": 6, "1000 K": -138}, "vibrational_entropy_J_per_K_mol_atoms": {"50 K": 1.0, "100 K": 3.7, "200 K": 10.0, "298 K": 15.5, "600 K": 28.6, "1000 K": 40.0}, "isochoric_heat_capacity_J_per_K_mol_atoms": {"50 K": 2.2, "100 K": 6.1, "200 K": 12.1, "298 K": 15.7, "600 K": 21.1, "1000 K": 23.3}, "isochoric_specific_heat_at_298_K_J_per_g_K": 0.717, "mean_on_site_force_constant_N_per_m": {"Mg": 148, "Mn": 160, "P": 1044, "O": 397}, "rms_displacement_along_one_axis_at_298_K_Å": {"Mg": 0.083, "Mn": 0.083, "P": 0.077, "O": 0.105}, "rms_displacement_along_one_axis_at_0_K_Å": {"Mg": 0.052, "Mn": 0.043, "P": 0.041, "O": 0.061}, "rms_displacement_by_axis_at_298_K_Å": {"Mg": {"a": 0.085, "b": 0.079, "c": 0.086}, "Mn": {"a": 0.084, "b": 0.086, "c": 0.079}, "P": {"a": 0.078, "b": 0.074, "c": 0.082}, "O": {"a": 0.102, "b": 0.107, "c": 0.105}}}, "structure": {"cell": {"a": 11.94, "b": 8.323, "c": 10.236, "beta": 119.55}, "sites": [["Mg", "4e", 0, 0.546, 0.25], ["Mn", "4c", 0.25, 0.25, 0], ["P", "8f", 0.0098, 0.2404, 0.4796], ["P", "8f", 0.1966, 0.0107, 0.6925], ["O", "8f", 0.0281, 0.378, 0.4025], ["O", "8f", 0.0416, 0.2669, 0.9139], ["O", "8f", 0.0785, 0.1095, 0.1434], ["O", "8f", 0.1433, 0.1463, 0.5652], ["O", "8f", 0.1987, 0.4273, 0.8228], ["O", "8f", 0.2285, 0.077, 0.84]], "relaxed_in": "r²SCAN+U (U = 1.7 eV on Mn)", "starting_structure": "a calculated one from the Materials Project"}, "ground_state": {"method": "r²SCAN+U", "program": "dft", "energy_above_hull_meV_per_atom": 5, "magnetic_order": "antiferromagnetic"}, "notes_on_the_results": {"notes": ["The zone's boundary is listed only where a wave doubles the cell. The softest mode there has 77% of its kinetic energy on O and 16% on Mn. O moves furthest.", "The forces are those of its calculated antiferromagnetic order at 0 K."]}, "run_times": {"this_property": ["r²SCAN+U single point, 254 runs (spin-polarised): from 19 s (36 atoms, 32 k-points) to 86 s (72 atoms, 16 k-points) on 16 vCPUs, summing to 3.1 h.", "PBEsol+U single point, 2 runs (36 atoms, spin-polarised): 12 s (30 k-points) and 39 s (100 k-points) on 16 vCPUs (AMD EPYC).", "PBEsol+U relaxation (36 atoms, 30 k-points, spin-polarised, 7 steps): 25 s on 16 vCPUs (AMD EPYC).", "PBEsol+U single point with band energies, 2 runs (36 atoms, 100 k-points, spin-polarised): 44 s (bands at 70 k-points) and 52 s (bands at 35 k-points) on 16 vCPUs (AMD EPYC).", "PBEsol+U DFPT permittivity and Born charges with their ground state (36 atoms, 30 k-points, further k-points of its own for the field's response, spin-polarised): 99 s on 16 vCPUs (AMD EPYC).", "phonopy, phonon spectrum and thermal properties from given force constants (36 atoms): 85 s on 4 vCPUs (Intel Xeon).", "phonopy, phonon density of states from given force constants (36 atoms): 26 s on 4 vCPUs (Intel Xeon).", "phonopy, phonon dispersion from given force constants (36 atoms): 3 s on 4 vCPUs (Intel Xeon).", "Together these used 51 vCPU-hours."]}}